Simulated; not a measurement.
{"formula": "Ca3SbP", "space_group": "Pnma", "property": "relaxed structure and formation energy", "method": {"name": "r²SCAN+rVV10", "program": "dft", "known_error": "On compounds with a large volume per atom in our tests, it missed measured formation enthalpies by 0.06 eV per atom and volumes by 1.7% on average. Its competing phases and elements may have used one too. Put on one zero, their energies agreed within 0.13 meV per atom in nine of ten, but about one magnetic run in fifty ended in another state."}, "notes": ["A learned potential took the relaxation's first steps, and DFT finished it. No distortion of lower symmetry was looked for, except any that an order of spins or orbitals brings, so the crystal may be unstable against one.", "The values with spin–orbit coupling rest on a further run, with no atom moved. All the others leave it out.", "The hull is built from a list of measured and predicted phases of these elements, in the same method. Most of those were relaxed by a learned potential and then loosely by DFT, which in a few left the potential's cell as it was.", "A label such as Ca1 counts that element's sites, in the structure's order.", "The formation energy is relative to fcc Ca, rhombohedral Sb and black P (measured enthalpies usually start from red P or else from white P, which lies higher).", "The gap in r²SCAN+rVV10 is typically 20 to 30% too narrow, by our tests."], "structure": {"cell": {"a": 7.785, "b": 10.532, "c": 7.404}, "sites": [["Ca", "4c", 0.047, 0.25, 0.1109], ["Ca", "8d", 0.1965, 0.056, 0.6935], ["Sb", "4c", 0.4332, 0.25, 0.9813], ["P", "4a", 0, 0, 0]], "relaxed_in": "r²SCAN+rVV10", "before_relaxation": {"source": "a calculated one from the Alexandria database", "space_group": "Pnma", "cell": {"a": 7.814, "b": 10.604, "c": 7.451}, "sites": [["Ca", "4c", 0.0444, 0.25, 0.1081], ["Ca", "8d", 0.1966, 0.0548, 0.6937], ["Sb", "4c", 0.4335, 0.25, 0.9816], ["P", "4a", 0, 0, 0]]}}, "values": {"formation_energy_eV_per_atom": -1.287, "energy_above_hull_meV_per_atom": 0, "cohesive_energy_eV_per_atom": 3.88, "band_gap_eV": 1.47, "gap_is_direct": true, "least_direct_gap_eV": 1.47, "density_g_per_cm3": 2.99, "volume_Å3_per_atom": 30.36, "magnetic_order": "none", "formation_energy_with_spin_orbit_eV_per_atom": -1.287, "band_gap_with_spin_orbit_eV": 1.4, "least_direct_gap_with_spin_orbit_eV": 1.4, "dimensions_of_bonding": 3, "is_polar": false, "nearest_neighbours_Å": {"Ca–P": 2.78, "Ca–Sb": 3.15}, "neighbours": {"Ca1": "2 P at 2.78 Å (142° apart) and 2 Sb at 3.15 and 3.16 Å [CaP₂Sb₂, with angles of 92, 104, 124 and 142°]", "Ca2": "2 P at 2.80 and 2.83 Å (145° apart) and 3 Sb (1 at 3.17, 1 at 3.48 and 1 at 3.72 Å)", "Sb": "8 Ca at 3.15 to 3.72 Å", "P": "6 Ca (2 at 2.78, 2 at 2.80 and 2 at 2.83 Å) [PCa₆ octahedron, angles 86 to 94°]"}, "shortest_distances_of_other_pairs_Å": {"Ca–Ca": 3.84}, "lowest_mixture_of_other_formulas": [{"formula": "Ca5Sb2P", "space_group": "Pnma", "share_of_atoms": 0.448, "formation_energy_eV_per_atom": -1.255, "structure_is_by_analogy": true}, {"formula": "Ca4P3", "space_group": "Pbam", "share_of_atoms": 0.336, "formation_energy_eV_per_atom": -1.353, "structure_is_by_analogy": true}, {"formula": "Ca16Sb11", "space_group": "P-42_1m", "share_of_atoms": 0.216, "formation_energy_eV_per_atom": -1.224, "structure_is_from": "Alexandria"}], "energy_above_that_mixture_meV_per_atom": -6}, "notes_on_the_results": {"notes": ["Learned potentials relaxed some other structures of this formula and put them higher, and DFT didn't calculate them. The nearest is in space group Pm-3m, and is estimated to lie about 135 meV per atom higher.", "The relaxed crystal is itself among the listed phases, one from Alexandria.", "No moments survive from a start with parallel spins.", "The band gap is direct, at Γ."]}, "run_times": {"relaxation_and_ground_state": ["The learned potential PET-MAD, first guess at the structure, which DFT may not use (20 atoms): 13 s on 4 vCPUs (Intel Xeon).", "r²SCAN+rVV10 single point, 2 runs (20 atoms): 11 s (3×3×3 k-mesh, spin-polarised) and 12 s (72 k-points) on 16 vCPUs (AMD EPYC).", "r²SCAN+rVV10 single point (20 atoms, 18 k-points): 15 s on 4 vCPUs (AMD EPYC).", "r²SCAN+rVV10 relaxation (20 atoms, 3×3×3 k-mesh, 5 steps): 12 s on 16 vCPUs (AMD EPYC).", "r²SCAN+rVV10 single point with band energies (20 atoms, 3×3×3 k-mesh, bands at 42 k-points): 12 s on 16 vCPUs (AMD EPYC).", "r²SCAN+rVV10 single point with band energies (20 atoms, 3×3×3 k-mesh, bands at 4 k-points): 19 s on 4 vCPUs (AMD EPYC).", "r²SCAN+rVV10+SOC single point with band energies (20 atoms, 18 k-points, bands at 11 k-points): 27 s on 16 vCPUs (AMD EPYC).", "Together these used 23 vCPU-minutes."]}}